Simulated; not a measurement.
{"formula": "SrAg2SiSe3S", "space_group": "P1", "property": "electronic permittivity and Born charges", "method": {"name": "HSE06 perturbation theory, with the ions held, on the structure from r²SCAN+rVV10", "program": "dft", "known_error": "In our tests of HSE06 on 19 crystals without moments, the electronic permittivity was typically 2% from the measured one, and at worst 35% too low."}, "notes": ["The indices and the reflectance, at normal incidence, hold well below the gap and above the vibrations, and the polarisability is by Clausius and Mossotti's relation. A single permittivity is a mean over directions, and the single index and the reflectance follow from the mean electronic permittivity. The principal indices are listed lowest first, and the birefringence is their spread.", "Tensors have x along a and y in the plane of a and b, and a Born tensor is that of the atom at its site's listed position, with a row for each direction of the field. An element's sites are numbered in the structure's order.", "The structure's stability wasn't tested in HSE06.", "The remaining notes are on the crystal's structure and ground state.", "r²SCAN+rVV10 puts Cu's and Ag's filled d levels too high, so such a compound's gap is typically 0.6 to 1.1 eV too narrow, and can close."], "caution": "Some of these results are doubtful; see the notes after them.", "structure": {"cell": {"a": 6.233, "b": 6.305, "c": 6.322, "alpha": 104, "beta": 111.96, "gamma": 112.37}, "sites": [["Ag", "1a", 0, 0, 0], ["Ag", "1a", -0.0006, 0.4004, 0.3718], ["Sr", "1a", 0.4974, 0.1866, 0.6751], ["Si", "1a", 0.511, 0.6871, 0.1769], ["Se", "1a", 0.1223, 0.3383, 0.8258], ["Se", "1a", 0.4977, 0.0355, 0.1466], ["Se", "1a", 0.5112, 0.6632, 0.5309], ["S", "1a", 0.8655, 0.7065, 0.1944]], "relaxed_in": "r²SCAN+rVV10", "starting_structure": "a calculated one from the Open Quantum Materials Database"}, "values": {"electronic_permittivity": 6.21, "refractive_index": 2.49, "principal_refractive_indices": [2.36, 2.513, 2.595], "birefringence": 0.235, "reflectance_below_the_gap": 0.182, "electronic_polarisability_Å3_per_formula_unit": 28.8, "electronic_permittivity_tensor": [[6.08, 0.41, 0.28], [0.41, 6.47, -0.21], [0.28, -0.21, 6.06]], "born_charges_e": [{"site": "Ag1", "mean": 1.2, "tensor": [[1.28, 0.28, 0.27], [0.17, 1.25, -0.1], [0.36, -0.05, 1.07]]}, {"site": "Ag2", "mean": 1.1, "tensor": [[1.0, 0.13, 0.31], [0.27, 1.26, -0.31], [0.23, -0.37, 1.05]]}, {"site": "Sr", "mean": 2.71, "tensor": [[2.76, -0.23, -0.13], [-0.21, 2.57, 0.01], [-0.13, 0.01, 2.81]]}, {"site": "Si", "mean": 2.69, "tensor": [[2.69, 0.13, -0.2], [0.08, 2.81, 0.08], [-0.18, 0.09, 2.57]]}, {"site": "Se1", "mean": -1.9, "tensor": [[-1.9, -0.27, -0.29], [-0.35, -1.65, -0.34], [-0.22, -0.11, -2.16]]}, {"site": "Se2", "mean": -1.86, "tensor": [[-1.7, 0.05, 0.1], [0.26, -2.31, 0.38], [0.04, 0.24, -1.58]]}, {"site": "Se3", "mean": -1.85, "tensor": [[-1.32, -0.13, 0.22], [-0.08, -2.09, 0.4], [0.11, 0.26, -2.14]]}, {"site": "S", "mean": -2.09, "tensor": [[-2.81, 0.05, -0.27], [-0.14, -1.84, -0.13], [-0.2, -0.07, -1.62]]}]}, "ground_state": {"method": "r²SCAN+rVV10", "program": "dft", "energy_above_hull_meV_per_atom": 17, "magnetic_order": "none"}, "notes_on_the_results": {"notes": ["Where the gap without exact exchange is narrow or closed, as it is here, HSE06's electronic permittivity can be far off."]}, "run_times": {"this_property": ["HSE06 single point (8 atoms, 48 k-points): 28 s on 16 vCPUs (AMD EPYC).", "HSE06 DFPT permittivity and Born charges with their ground state (8 atoms, 48 k-points, 4×4×4 k-mesh for the field's response in a reduced basis, 8×8×8 k-mesh for the sum of the electric susceptibility, 2×2×2 k-mesh for the exact exchange in that response): 17 min on 32 vCPUs (AMD EPYC).", "Together these used 9.3 vCPU-hours."]}}